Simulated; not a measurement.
{"film": "amorphous sp²-bonded BN", "gas": "Cl₂", "method": "Plane-wave PAW DFT in VASP 6.6.1, at Γ, in fixed periodic cells with one neutral molecule or atom of the gas. The learned potential PET-MAD-S 1.6, with D3, proposed the sites and paths, and chose the optimiser's steps. Any structure here was then relaxed on r²SCAN+rVV10's own forces, with a cutoff of 400 eV and VASP's standard PAW datasets for most non-metals. Those settings also gave the vibrations, and leave multiple bonds such as N₂'s about 1% too long. Energies are single points at those structures, with more accurate datasets and a cutoff of 600 eV, in r²SCAN+rVV10, rev-vdW-DF2, PBE0-D3(BJ) and r²SCAN. The last lacks long-range dispersion, and any of them may prefer another site or path than the first's. Spin is assumed to be absent. Energies have no zero-point or thermal term, unless they say so.", "cells": "The film is modelled by 5 periodic cells, with no surface, which were chosen from 12 for a low energy and a wide gap. Each was built from chosen groups, with no dangling bond, by Wooten, Winer and Weaire's bond switching on our own rough springs, at a chosen 2.1 g/cm³, so its chemistry is assumed, and a deposited film has more defects. The learned potential PET-MAD-S 1.6 then relaxed each, with or without a brief anneal, and kept whichever of 20 or more local disturbances lowered it, and r²SCAN+rVV10 relaxed it to zero stress. This case tried 5 of them, with their atoms relaxed again in VASP.", "check_against_measurements": "This case has no verdict of its own. r²SCAN+rVV10's medians, with zero-point energy, were compared with measurements by marks that were set beforehand. Plain, melt-quenched amorphous SiO₂ passes, against silica glass. For He, Ne, H₂, O₂, Ar and N₂ the barriers to diffusion are off by 0.11 eV (14%) on average, and the permeabilities, at 200 to 1,000 °C, by a factor of 5. With Kr too, the permeabilities' activation energies are off by 0.16 eV (19%). Ar's barriers are too high, and O₂'s and N₂'s too low. SiO₂ of ordinary density that was built by bond switching is too open: its permeabilities are about 30 times too high, and their activation energies just miss their mark of 25%. A looser set of four barriers to diffusion, whose real films may differ from these cells, is off by 44%, and misses its mark of 35%. He's in amorphous ZrSiO₄ is within 1%, and water's is too low by under 10% in SiO₂ and by about a quarter in porous SiCOH, but H₂'s in hydrogenated carbon is six times too high. Against membranes that probably have pores or defects, with no mark, the activation energies of He and H₂ in SiC:H are six to eight times too high, and in the most methylated SiCOH, He's is about 20% too high and CO₂'s a third of the measured one. So a deposited film may pass a gas far more easily than these cells do.", "known_errors": "These are of the barrier to permeation in r²SCAN+rVV10, with percentages of the values' mean size. A case's cells scatter by 0.42 eV (37%) on average, as a standard deviation, so a median of five is itself rough. In cells of 22 films, nearly all of light elements, eight k-points or single points in a second code (our DFT code) each moved it by under 0.01 eV (under 1%) on average. Relaxing at the final settings moved it by 0.02 eV (1%), mostly through one cell that fell by a fifth. In the learned potential, eight copies of the cell with one molecule lowered it by 0.04 eV (3%) on average, and by up to 0.12 eV, in the 20 that converged. A harder search from another seed gave the same value, to 0.03 eV, in 24 of 28 cells, a lower one in two, a higher one in one, and no path in one. ", "film_alone": {"atoms_in_a_cell": {"B": 66, "N": 66}, "density_g_per_cm3": 2.12, "median_gap_at_Γ_eV": {"r²SCAN+rVV10": 2.46, "rev-vdW-DF2": 1.95, "PBE0-D3(BJ)": 4.1, "r²SCAN": 2.49}}, "definitions": "A cell's path is the lowest that was found on which the gas can go on without end, in any one direction, through the periodic film. A window is a narrow place between two voids, and a top is a maximum of the energy along a path. The barrier to permeation is the highest top's energy minus the free gas's, and is negative where the whole path lies below that. The barrier to diffusion is that top's energy minus the cell's lowest site's, for a gas that has come to equilibrium among the sites. The gas has to stay whole, with no new covalent bond, though it may bind to a metal's ion, and H₂O, NH₃, HF and H₂ to any cation. Nothing here includes pinholes, cracks, grain boundaries, pores wider than a cell or transport after a reaction, any of which can carry far more in a real film.", "cells_with_a_value": 0, "doubts": ["Some of these results are doubtful; see the notes after them."], "notes_on_the_results": {"doubts": ["The gas broke up or bonded to the film in 302 of the learned potential's 524 relaxations to a site. Those runs are left out. Many starts force it into tight places, so that share isn't a likelihood. Such a reaction could hold it more tightly, or carry it through in another form. A path also has to go round any hop in which it reacts, which can make the barrier far higher.", "There is no value in cells 1, 3, 4 and 5. The learned potential found no endless path on which the gas that it was shown stays whole, so DFT had none to try.", "There is no value in cell 2. The gas that the learned potential was shown reacted in at least four fifths of its first relaxations, so no path was searched for."]}, "run_times": ["r²SCAN+rVV10 relaxation and vibrations of the free gas, in VASP (2 atoms): 328 s on 16 vCPUs (AMD EPYC).", "single points in r²SCAN+rVV10, then rev-vdW-DF2, then r²SCAN, then PBE0-D3(BJ), in VASP, 11 runs (2 to 134 atoms): 321 to 1,982 s each on 16 vCPUs (AMD EPYC, Intel Xeon).", "r²SCAN+rVV10 relaxation of the film alone, in VASP, 5 runs (132 atoms): 158 to 298 s each on 16 vCPUs (AMD EPYC, Intel Xeon).", "the search for sites and paths with the learned potential PET-MAD-S 1.6, 5 runs (134 atoms): 501 to 1,787 s each on 16 vCPUs (AMD EPYC).", "r²SCAN+rVV10 relaxation of the gas at a site, in VASP, 10 runs (134 atoms): 183 to 489 s each on 16 vCPUs (AMD EPYC, Intel Xeon).", "single points in r²SCAN+rVV10, in VASP, 5 runs (132 atoms): 187 to 333 s each on 16 vCPUs (AMD EPYC, Intel Xeon).", "r²SCAN+rVV10 vibrations of the gas in the held film, in VASP, 5 runs (134 atoms): 685 to 1,124 s each on 16 vCPUs (AMD EPYC, Intel Xeon)."]}